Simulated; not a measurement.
{"formula": "CaLaPd4Al2", "space_group": "P-6m2", "property": "relaxed structure and formation energy", "method": {"name": "r²SCAN", "program": "dft", "known_error": "On alloys and other crystals with few anions or none in our tests, it missed measured formation enthalpies by 0.05 eV per atom and volumes by 1.5% on average. Its competing phases and elements may have used any of our builds. Put on one zero, their energies agreed within 0.13 meV per atom in nine of ten, but about one magnetic run in fifty ended in another state."}, "notes": ["A learned potential took the relaxation's first steps, and DFT finished it. No distortion of lower symmetry was looked for, except any that an order of spins or orbitals brings, so the crystal may be unstable against one.", "The hull is built from a list of measured and predicted phases of these elements, in the same method. Most of those were relaxed by a learned potential and then loosely by DFT, which in a few left the potential's cell as it was.", "In our tests the cohesive energies of 22 transition metals missed by 0.4 eV per atom on average, and a compound carries its elements' errors in proportion.", "The states at the Fermi level are averaged over about 0.1 eV.", "A label such as Pd1 counts that element's sites, in the structure's order.", "Our list of phases has no other structure of this formula, so none was compared."], "values": {"formation_energy_eV_per_atom": -0.849, "energy_above_hull_meV_per_atom": 30, "cohesive_energy_eV_per_atom": 4.55, "band_gap_eV": 0.0, "states_at_fermi_level_per_eV_per_atom": 0.5, "unenhanced_sommerfeld_coefficient_mJ_per_K2_per_mol_of_atoms": 1.18, "density_g_per_cm3": 6.78, "volume_Å3_per_atom": 20.17, "magnetic_order": "none", "dimensions_of_bonding": 3, "is_polar": false, "nearest_neighbours_Å": {"Pd–Al": 2.59, "Ca–Pd": 3.04, "La–Pd": 3.12}, "neighbours": {"Ca": "8 Pd (2 at 3.04 and 6 at 3.08 Å) and 6 Al at 3.46 Å", "La": "8 Pd (2 at 3.12 and 6 at 3.13 Å) and 6 Al at 3.56 Å", "Pd1": "3 Al at 2.61 Å, 3 Pd at 2.82 Å, 1 Ca at 3.04 Å and 3 La at 3.13 Å", "Pd2": "3 Al at 2.59 Å, 3 Pd at 2.82 Å, 3 Ca at 3.08 Å and 1 La at 3.12 Å", "Al": "6 Pd (3 at 2.59 and 3 at 2.61 Å), 3 Ca at 3.46 Å and 3 La at 3.56 Å [distorted icosahedron]"}, "lowest_mixture_of_other_formulas": [{"formula": "LaPd2Al", "space_group": "Pnma", "share_of_atoms": 0.5, "formation_energy_eV_per_atom": -0.905, "structure_is_by_analogy": true}, {"formula": "Ca2Pd3Al", "space_group": "R-3m", "share_of_atoms": 0.25, "formation_energy_eV_per_atom": -0.818, "structure_is_from": "Alexandria"}, {"formula": "CaPd3Al2", "space_group": "Imma", "share_of_atoms": 0.25, "formation_energy_eV_per_atom": -0.888, "structure_is_from": "our own calculations"}], "energy_above_that_mixture_meV_per_atom": 30}, "structure": {"cell": {"a": 4.363, "c": 9.785}, "sites": [["Ca", "1a", 0, 0, 0], ["La", "1d", "1/3", "2/3", 0.5], ["Pd", "2g", 0, 0, 0.3103], ["Pd", "2h", "1/3", "2/3", 0.1816], ["Al", "2i", "2/3", "1/3", 0.2422]], "relaxed_in": "r²SCAN", "before_relaxation": {"source": "a calculated one from the Open Quantum Materials Database", "space_group": "P-6m2", "cell": {"a": 4.393, "c": 9.61}, "sites": [["Ca", "1a", 0, 0, 0], ["La", "1d", "1/3", "2/3", 0.5], ["Pd", "2g", 0, 0, 0.3154], ["Pd", "2h", "1/3", "2/3", 0.1766], ["Al", "2i", "2/3", "1/3", 0.2411]]}}, "notes_on_the_results": {"notes": ["The formation energy is relative to fcc Ca, double hcp La, fcc Pd (ferromagnetic in r²SCAN, unlike the real metal; the moments lower that metal by about 10 meV per Pd atom) and fcc Al.", "No lower state came from starting with parallel spins."]}, "run_times": {"relaxation_and_ground_state": ["The learned potential PET-MAD, first guess at the structure, which DFT may not use (8 atoms): 11 s on 4 vCPUs (AMD EPYC).", "r²SCAN single point, 5 runs (8 atoms): from 10 s (256 k-points, light settings) to 18 s (605 k-points) on 4 vCPUs (AMD EPYC), summing to 67 s.", "r²SCAN relaxation (8 atoms, 324 k-points, 5 steps): 25 s on 4 vCPUs (AMD EPYC).", "r²SCAN relaxation (8 atoms, 605 k-points, 4 steps): 10 s on 16 vCPUs (AMD EPYC).", "r²SCAN single point with band energies (8 atoms, 324 k-points, bands at 128 k-points): 23 s on 4 vCPUs (AMD EPYC).", "Together these used 11 vCPU-minutes."]}}